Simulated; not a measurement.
{"formula": "Mg4ScNb3N8", "space_group": "R-3m", "property": "relaxed structure and formation energy", "method": {"name": "r²SCAN", "program": "dft", "known_error": "On compounds other than oxides and halides in our tests, it missed measured formation enthalpies by 0.06 eV per atom and volumes by 1.6% on average. Its competing phases and elements may have used any of our builds. Put on one zero, their energies agreed within 0.13 meV per atom in nine of ten, but about one magnetic run in fifty ended in another state."}, "notes": ["A learned potential took the relaxation's first steps, and DFT finished it. No distortion of lower symmetry was looked for, except any that an order of spins or orbitals brings, so the crystal may be unstable against one.", "The hull is built from a list of measured and predicted phases of these elements, in the same method. Most of those were relaxed by a learned potential and then loosely by DFT, which in a few left the potential's cell as it was.", "In our tests the cohesive energies of 22 transition metals missed by 0.4 eV per atom on average, and a compound carries its elements' errors in proportion.", "The states at the Fermi level are averaged over about 0.1 eV.", "A label such as Mg1 counts that element's sites, in the structure's order.", "The formation energy is relative to hcp Mg, hcp Sc (ferromagnetic in r²SCAN, unlike the real metal; the moments lower that metal by about 40 meV per Sc atom), bcc Nb and N₂ molecules.", "Our list of phases has no other structure of this formula, so none was compared."], "structure": {"cell": {"a": 6.178, "c": 15.298}, "sites": [["Mg", "3a", 0, 0, 0], ["Mg", "9e", 0.5, 0, 0], ["Sc", "3b", 0, 0, 0.5], ["Nb", "9d", 0.5, 0, 0.5], ["N", "6c", 0, 0, 0.2476], ["N", "18h", 0.1629, 0.8371, 0.0871]], "relaxed_in": "r²SCAN", "before_relaxation": {"source": "a calculated one from the Alexandria database", "space_group": "R-3m", "cell": {"a": 6.223, "c": 15.435}, "sites": [["Mg", "3a", 0, 0, 0], ["Mg", "9e", 0.5, 0, 0], ["Sc", "3b", 0, 0, 0.5], ["Nb", "9d", 0.5, 0, 0.5], ["N", "6c", 0, 0, 0.2483], ["N", "18h", 0.1635, 0.8365, 0.0867]]}}, "values": {"formation_energy_eV_per_atom": -1.343, "energy_above_hull_meV_per_atom": 57, "cohesive_energy_eV_per_atom": 5.62, "band_gap_eV": 0.0, "states_at_fermi_level_per_eV_per_atom": 0.23, "unenhanced_sommerfeld_coefficient_mJ_per_K2_per_mol_of_atoms": 0.54, "density_g_per_cm3": 5.25, "volume_Å3_per_atom": 10.54, "magnetic_order": "none", "dimensions_of_bonding": 3, "is_polar": false, "nearest_neighbours_Å": {"Nb–N": 2.14, "Mg–N": 2.19, "Sc–N": 2.19}, "neighbours": {"Mg1": "6 N at 2.19 Å [MgN₆ octahedron, angles 87 to 93°]", "Mg2": "6 N (2 at 2.21 and 4 at 2.24 Å) [MgN₆ octahedron]", "Sc": "6 N at 2.19 Å and 6 Nb at 3.09 Å [ScN₆ octahedron]", "Nb": "6 N (4 at 2.14 and 2 at 2.17 Å), 4 Nb at 3.09 Å and 2 Sc at 3.09 Å [NbN₆ octahedron]", "N1": "3 Nb at 2.17 Å and 3 Mg at 2.21 Å", "N2": "2 Nb at 2.14 Å, 1 Sc at 2.19 Å and 3 Mg (1 at 2.19 and 2 at 2.24 Å)"}, "shortest_distances_of_other_pairs_Å": {"Mg–Mg": 3.09, "Mg–Sc": 3.11, "Mg–Nb": 3.11}, "lowest_mixture_of_other_formulas": [{"formula": "Mg2NbN3", "space_group": "C2/c", "share_of_atoms": 0.75, "formation_energy_eV_per_atom": -1.241, "structure_is_from": "the Materials Project"}, {"formula": "ScNbN2", "space_group": "P6_3/mmc", "share_of_atoms": 0.25, "formation_energy_eV_per_atom": -1.874, "structure_is_by_analogy": true}], "energy_above_that_mixture_meV_per_atom": 57}, "notes_on_the_results": {"notes": ["Through its 6 N, Mg1 shares edges with 6 Mg and 6 Nb, and corners with 6 Sc. Through its 6 N, Mg2 shares edges with 6 Mg, 2 Sc and 4 Nb, and corners with 6 Nb. Through its 6 N, Sc shares edges with 6 Mg and 6 Nb, and corners with 6 Mg. Through its 6 N, Nb shares edges with 6 Mg, 2 Sc and 4 Nb, and corners with 6 Mg.", "No lower state came from starting with parallel or opposed spins.", "Its Fermi level lies about 1.1 eV above a gap of about 0.5 eV, with 2 electrons between them for every 16 atoms."]}, "run_times": {"relaxation_and_ground_state": ["The learned potential PET-MAD, first guess at the structure, which DFT may not use (16 atoms): 15 s on 4 vCPUs (AMD EPYC).", "r²SCAN single point, 5 runs (16 atoms): from 8 s (6×6×6 k-mesh, light settings) to 15 s (6×6×6 k-mesh, spin-polarised, light settings) on 4 vCPUs (AMD EPYC), summing to 64 s.", "r²SCAN single point, 6 runs: from 10 s to 28 s (both of those: 32 atoms, 108 k-points, spin-polarised, light settings) on 16 vCPUs, summing to 2.0 min.", "r²SCAN relaxation (16 atoms, 6×6×6 k-mesh, 5 steps): 10 s on 16 vCPUs (AMD EPYC).", "r²SCAN single point with band energies (16 atoms, 320 k-points, bands at 162 k-points): 11 s on 16 vCPUs (AMD EPYC).", "Together these used 43 vCPU-minutes."]}}